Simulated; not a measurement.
{"formula": "Fe2Co13", "space_group": "P-1", "property": "magnetic ground state among collinear orders", "method": {"name": "r²SCAN", "program": "dft", "known_error": "On metals of V to Ni other than oxides and halides in our tests, it told rightly whether a magnet has a net moment or is an antiferromagnet in 82 of 96, made strong magnets' net moments 14% too large on average, and gave moments to 13 of 22 that have no magnetic order. Its competing phases and elements may have used any of our builds. Put on one zero, their energies agreed within 0.13 meV per atom in nine of ten, but about one magnetic run in fifty ended in another state."}, "notes": ["The moments are spins alone, and a site's is that within a sphere whose radius is about 0.4 of its atom's shortest bond.", "A label such as Co1 counts that element's sites, in the structure's order.", "Moments that are too large can reverse the polarisation's sign, as they do in iron.", "r²SCAN puts the magnetic metals Cr, Fe and Co too low in energy beside many of their compounds, so one that has been made can seem unstable, most of all where that element is among its competing phases.", "In our tests r²SCAN made most magnetic metals' net moments too large, a few by over half. A weak moment can be several times too large, and even a large one may not be real."], "caution": "Some of these results are doubtful; see the notes after them.", "values": {"magnetic_order": "ferromagnetic", "kind_of_order_is_decided_in_this_method": true, "net_moment_μB_per_formula_unit": 29.26, "magnetisation_T": 2.08, "site_moments_μB": {"Fe": 2.91, "Co1": 1.95, "Co2": 1.93, "Co3": 1.94, "Co4": 1.93, "Co5": 1.92, "Co6": 1.95, "Co7": 1.92}, "spin_polarisation_at_fermi_level_percent": -61, "list_of_orders": [{"order": "parallel spins", "energy_meV_per_magnetic_atom": 0}, {"order": "spins opposed in none of the Co6–Co7 pairs at 2.45 Å, none of the Co3–Co7 pairs at 2.46 Å, none of the Co3–Co4 pairs at 2.47 Å, none of the Co5–Fe pairs at 2.47 Å, all of the Co1–Co3 pairs at 2.47 Å and none of the Co2–Fe pairs at 2.48 Å", "energy_meV_per_magnetic_atom": 81}, {"order": "spins opposed in none of the Co6–Co7 pairs at 2.45 Å, none of the Co3–Co7 pairs at 2.46 Å, none of the Co3–Co4 pairs at 2.47 Å, half of the Co5–Fe pairs at 2.47 Å, none of the Co1–Co3 pairs at 2.47 Å and none of the Co2–Fe pairs at 2.48 Å", "energy_meV_per_magnetic_atom": 119}, {"order": "Co opposed to Fe (spins opposed in none of the Co6–Co7 pairs at 2.45 Å, none of the Co3–Co7 pairs at 2.46 Å, none of the Co3–Co4 pairs at 2.47 Å, all of the Co5–Fe pairs at 2.47 Å, none of the Co1–Co3 pairs at 2.47 Å and all of the Co2–Fe pairs at 2.48 Å)", "energy_meV_per_magnetic_atom": 170}, {"order": "spins opposed in all of the Co6–Co7 pairs at 2.45 Å, none of the Co3–Co7 pairs at 2.46 Å, none of the Co3–Co4 pairs at 2.47 Å, none of the Co5–Fe pairs at 2.47 Å, none of the Co1–Co3 pairs at 2.47 Å and all of the Co2–Fe pairs at 2.48 Å", "energy_meV_per_magnetic_atom": 218}]}, "structure": {"cell": {"a": 4.302, "b": 5.57, "c": 7.488, "alpha": 102.77, "beta": 106.33, "gamma": 97.58}, "sites": [["Fe", "2i", 0.4003, 0.7958, 0.5344], ["Co", "1a", 0, 0, 0], ["Co", "2i", 0.0092, 0.0028, 0.6702], ["Co", "2i", 0.1895, 0.3967, 0.2624], ["Co", "2i", 0.2018, 0.401, 0.9335], ["Co", "2i", 0.2051, 0.4005, 0.6035], ["Co", "2i", 0.3947, 0.7973, 0.1952], ["Co", "2i", 0.4043, 0.8002, 0.8699]], "relaxed_in": "r²SCAN", "starting_structure": "a calculated one from the Alexandria database"}, "ground_state": {"method": "r²SCAN", "program": "dft", "energy_above_hull_meV_per_atom": 54}, "notes_on_the_results": {"notes": ["By their coarse meshes of k-points, the list's energies can be several meV off.", "The polarisation is averaged over about 0.1 eV, and is negative since it favours the minority spin.", "This is the lowest state found from 47 collinear starts. The list's distances and energies, per Fe or Co atom, are from rougher runs with fewer k-points, on the structure relaxed from parallel spins. The list leaves out further states, from +140 up."]}}